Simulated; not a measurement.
{"formula": "La5Mg4Zn", "space_group": "P4/mmm", "property": "Bader charges", "method": {"name": "r²SCAN, with Bader's analysis of the density", "program": "our DFT code", "known_error": "In our tests on over 100 crystals, our DFT code's and VASP's mean charges of an element differed by 0.01 e in the median, and by about 0.3 e at most, in perchlorates, where our DFT code's match a calculation with all the electrons."}, "notes": ["Sites are numbered by element in the order of the structure's list, and are given only where an element's atoms differ by 0.05 e or more.", "A Bader charge is not an oxidation state: in a salt it's usually smaller, and in an alloy it also counts how the atoms share the space.", "Our own script averages the atoms' charges, and gives any maximum of the density on a bond between two like atoms of a non-metal or metalloid to those atoms.", "Electrons between the atoms, as in an electride, count as an atom's unless the density has a maximum there."], "caution": "The crystal's structure or ground state is in some doubt; see the notes after the results.", "values": {"mean_charges_e": {"La": 0.74, "Mg": -0.59, "Zn": -1.33}, "charges_of_unlike_sites_e": {"La1": 0.62, "La2": 0.63, "La3": 0.9, "Mg1": -0.62, "Mg2": -0.56}, "mean_basin_volumes_Å3": {"La": 31.3, "Mg": 29.7, "Zn": 29.3}}, "structure": {"cell": {"a": 3.909, "c": 19.944}, "sites": [["La", "1a", 0, 0, 0], ["La", "2g", 0, 0, 0.2039], ["La", "2g", 0, 0, 0.4146], ["Mg", "2h", 0.5, 0.5, 0.102], ["Mg", "2h", 0.5, 0.5, 0.3069], ["Zn", "1d", 0.5, 0.5, 0.5]], "relaxed_in": "r²SCAN", "starting_structure": "a calculated one from the Alexandria database"}, "ground_state": {"method": "r²SCAN", "program": "our DFT code", "energy_above_hull_meV_per_atom": 2, "magnetic_order": "ferrimagnetic", "kind_of_order_is_decided_in_this_method": false}, "notes_on_the_results": {"notes": ["The remaining notes are on the crystal's structure and ground state.", "The magnetic order is undecided, since the lowest states are too close to rank with confidence. DFT often gives a metal weak moments that the real one lacks, so this one's may not be real."]}, "run_times": {"this_property": ["Our DFT code, r²SCAN single point with Bader charges (10 atoms, 324 k-points, spin-polarised): 30 s on 16 vCPUs (AMD EPYC)."]}}